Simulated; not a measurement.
{"formula": "LaY3O6", "space_group": "C2", "property": "point defect", "of": {"defect": "interstitial La"}, "method": {"name": "r²SCAN supercell at one k-point, searched from several starting structures in PBEsol, corrected for its size, and set against HSE06's band edges", "program": "VASP 6.6.1, with our DFT code for the band edges and the permittivity, and pydefect 0.10.1 for the correction"}, "notes": ["Charges from +3 to −3 were calculated, in a supercell of 80 atoms whose images lie 10.8 Å apart. There, at one mean-value k-point, away from Γ, VASP relaxed 24 defect structures with PBEsol, and then, with r²SCAN, the best at each charge that the defect held. A relaxation stops, often at its first step in the second functional, once it is predicted to gain under 4 meV more in the first or 8 meV in the second, and that gain is counted. One that runs out of steps may have up to 50 meV left. The size correction (after Kumagai and Oba) uses a static permittivity of 14.0 to 14.2 by axis.", "The remaining notes are on the crystal's structure and ground state.", "The gap in r²SCAN is typically 20 to 30% too narrow, by our tests."], "values": {"host_band_gap_eV": 5.19, "stable_charges": [3, 2, 1, 0, -1, -2], "transition_levels": [{"charges": "+3/+2", "above_valence_band_eV": 3.72, "below_conduction_band_eV": 1.47}, {"charges": "+2/+1", "above_valence_band_eV": 4.27, "below_conduction_band_eV": 0.92}, {"charges": "+1/0", "above_valence_band_eV": 4.4, "below_conduction_band_eV": 0.79}, {"charges": "0/-1", "above_valence_band_eV": 4.87, "below_conduction_band_eV": 0.33}, {"charges": "-1/-2", "above_valence_band_eV": 4.91, "below_conduction_band_eV": 0.28}], "formation_energy_with_fermi_level_at_valence_band_top_eV": {"+3": -7.29, "+2": -3.58, "+1": 0.69, "0": 5.09, "-1": 9.96, "-2": 14.87, "-3": 20.55}, "formation_energy_with_fermi_level_in_mid_gap_eV": 0.49, "growth_for_these_energies": {"favours_the_defect": "most", "chemical_potentials_from_elements_at_0_K_eV": {"La": 0.0}, "in_equilibrium_with": ["the phases into which the crystal would decompose, in its place", "elemental La"]}, "opposite_growth": {"chemical_potentials_from_elements_at_0_K_eV": {"La": -7.56}, "in_equilibrium_with": ["the phases into which the crystal would decompose, in its place", "O₂ gas at 1000 K and 1 bar", "solid La₂O₃ from the Materials Project"], "adds_to_formation_energy_eV": 7.56}, "unpaired_electrons": {"+3": 0, "+2": 1, "+1": 2, "0": null, "-1": 4, "-2": null}, "capture_of_a_carrier": {"charge_before": 2, "captures": "hole", "zero_phonon_line_eV": 3.72, "relaxation_energy_eV": 0.79, "mean_phonon_energy_meV": 53, "huang_rhys_factor": 14.8, "classical_barrier_to_nonradiative_capture_eV": 2.69, "emission_peak_if_radiative_eV": 2.92, "emission_width_at_300_K_eV": 0.55}}, "structure": {"cell": {"a": 15.293, "b": 10.789, "c": 10.785, "beta": 134.85}, "sites": [["La", "2a", 0, 0, 0], ["La", "2a", 0, 0.4939, 0], ["La", "4c", 0.03, 0.7764, 0.2831], ["Y", "2b", 0, 0.0609, 0.5], ["Y", "2b", 0, 0.5543, 0.5], ["Y", "4c", 0.0344, 0.2758, 0.7812], ["Y", "4c", 0.2415, 0.2789, 0.7386], ["Y", "4c", 0.2485, 0.5261, 0.9667], ["Y", "4c", 0.2487, 0.0262, 0.5339], ["Y", "4c", 0.2497, 0.2742, 0.249], ["O", "4c", 0.1056, 0.4049, 0.7045], ["O", "4c", 0.114, 0.1517, 0.0087], ["O", "4c", 0.1152, 0.1755, 0.4747], ["O", "4c", 0.1156, 0.9096, 0.5266], ["O", "4c", 0.1232, 0.3699, 0.2684], ["O", "4c", 0.1227, 0.6482, 0.2189], ["O", "4c", 0.123, 0.6698, 0.7568], ["O", "4c", 0.1317, 0.8761, 0.993], ["O", "4c", 0.1519, 0.1361, 0.7811], ["O", "4c", 0.1534, 0.6302, 0.5256], ["O", "4c", 0.1565, 0.4112, 0.0219], ["O", "4c", 0.1591, 0.9171, 0.2917]], "relaxed_in": "r²SCAN", "starting_structure": "a guess, made by putting other elements into another crystal's structure, and relaxing or resizing it with learned potentials"}, "ground_state": {"method": "r²SCAN", "program": "our DFT code", "energy_above_hull_meV_per_atom": 22, "magnetic_order": "none"}, "notes_on_the_results": {"notes": ["Aligned by the mean electrostatic potential, HSE06's valence-band top lies 0.72 eV below r²SCAN's, and its conduction-band bottom 0.29 eV above r²SCAN's, whose gap is 4.18 eV with the supercell's settings. Unless it is said below, a deep level stays put while those edges move, so its depth changes by that edge's shift.", "At a charge of +3, it has 6 O at 2.28 to 2.63 Å. At a charge of +2, with one unpaired electron and 52% of the atoms' spin on one Y, it has 6 O at 2.28 to 2.71 Å, and one Y atom has moved 0.8 Å away from it. At a charge of +1, with two unpaired electrons and 30% of the atoms' spin on one Y, it has 6 O at 2.26 to 2.66 Å, and one Y atom has moved 0.7 Å away from it. At a charge of 0, with one unpaired electron and 33% of the atoms' spin on two Y, it has 6 O at 2.26 to 2.59 Å, and one Y atom has moved 0.8 Å away from it. At a charge of −1, with four unpaired electrons and 30% of the atoms' spin on two Y and one La, it has 6 O at 2.27 to 2.57 Å, and one Y atom has moved 0.7 Å away from it.", "These energies put the crystal 22 meV per atom above its competing phases of other formulas, which is within the functional's error, so it is taken as level with them, which narrows the chemical potentials' range or fixes them.", "At a charge of +2 the defect can capture a hole from the valence-band top, which frees 3.72 eV. The atoms then move, by 2.6 amu^½ Å in mass-weighted distance, and give 0.79 eV to phonons, so the emission peaks at 2.92 eV. Of that relaxation, 0.22 eV is the correction for the cell's size, mostly for the ions' polarisation beyond it. The motion and its forces are only those within the cell. By the forces that set off that motion, the phonons' mean energy is 53 meV, and so the Huang–Rhys factor is 15. That makes the band 0.49 eV wide at half its height in the cold, and 0.55 eV at 300 K. The two states' parabolas cross 2.7 eV up, which is the classical barrier to capture without light. Any error in HSE06's gap passes into these energies. Stiff modes rule the phonons' mean energy, so the Huang–Rhys factor is a lower bound. The hole is taken from its band's edge, though by this method it first traps itself in this crystal, by 0.58 eV, which would lower the zero-phonon line by as much. In our tests in GaN, this method's emission peaks were 0.15 to 0.9 eV too low.", "Where La has a partly filled d or f shell, its levels are less sure, since r²SCAN misplaces such a shell. The spin isn't settled, since with three unpaired electrons the charge of 0 lies only about 0.12 eV higher than with one; and with three unpaired electrons the charge of −2 lies only about 0.01 eV higher than with one. Much of the conduction-band bottom lies on La, whose 4f levels r²SCAN misplaces, so the defect's levels are less sure than usual. That near the conduction-band bottom, and at so high a charge, (−1/−2) may not lie in the gap at all, given the error of the correction for the cell's size.", "O₂ is taken as no richer than at 1000 K and 1 bar, and all else is at 0 K. With the Fermi level less than 2.43 eV above the valence-band top its energy is below zero, so it would form until it had pushed the Fermi level back.", "At a charge of −3, where it isn't stable, the last carriers may be the band's own, which only so small a cell holds near the defect. The size correction reaches 2.0 eV, so the energy at a charge of +3 is less sure. The level (−1/−2) lies inside r²SCAN's own conduction band, and would leave the gap if it moved with that edge to HSE06's. By this method, the last electron at a charge of −1 and −2 is bound hardly more deeply, if at all, than one that traps itself in the perfect crystal, which gains 0.42 eV with its self-interaction avoided. So it may belong or pass to the host, and those charges may not be stable. The charges +1 and −1 are stable by 0.06 eV at most, which is within this method's error, so they may not all be stable. Its structure at a charge of −2 isn't described here, and may differ by bonds that are broken or made. Each charge's spin was chosen at a k-point that splits degenerate levels, and in PBEsol unless another came close there, so a higher one may be the true one. Only its likeliest places were calculated, so a lower one may have been missed. Only the nearest neighbours are listed, so longer bonds may be left out. HSE06 often makes so wide a gap too narrow, by a few tenths of an eV or, in the widest, by over 2 eV, so levels may lie further from one edge or both than is given, and one just inside the true gap may be missed. The edges' error also passes into the formation energies of charged states, and of those with a shallow or localised carrier."], "on_the_method": {"known_error": "This sort of defect wasn't checked systematically, but donors' levels deeper than 0.1 eV were 0.4 eV from measured ones on average, and anion vacancies' 0.6 eV; formation energies were 0.5 eV off for Schottky and Frenkel pairs, nearly all in halides, and a like calculation of neutral oxygen vacancies was 0.8 eV off."}}, "run_times": {"this_property": ["Our DFT code, r²SCAN single point (40 atoms, 24 k-points): 25 s on 16 vCPUs (Intel Xeon).", "Our DFT code, HSE06 single point with band energies (40 atoms, 2×2×2 k-mesh, bands at 1 k-point): 6.3 min on 16 vCPUs (Intel Xeon).", "Our DFT code, r²SCAN single point with band energies (40 atoms, 3×3×3 k-mesh, bands at 4 k-points): 33 s on 16 vCPUs (Intel Xeon).", "Our DFT code, r²SCAN DFPT Γ-point phonons, permittivity and Born charges with their ground state (40 atoms, 24 k-points, further k-points of its own for the field's response): 4.6 min on 16 vCPUs (AMD EPYC).", "pydefect, finite-size charge corrections, 31 runs: 2 to 4 s each on 4 vCPUs, summing to 70 s.", "Its runs, timed or not, include those on the perfect crystal, and any on an element, but not those behind its hull of competing phases."]}}